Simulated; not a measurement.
{"formula": "SrPd4SnAs2", "space_group": "P4/mmm", "property": "plasma frequency and Fermi velocity", "method": {"name": "r²SCAN", "program": "The DFT code and BoltzTraP2 26.3.1", "known_error": "In our tests on 28 metals, its plasma frequencies missed the measured ones by 13% in the median and were mostly too high, most of all in the magnets Fe and FeSn, at 1.7 and 2.6 times the measured."}, "notes": ["BoltzTraP2 interpolated the bands from 135 irreducible k-points. The sums over the Fermi surface are at 300 K, without spin–orbit coupling. The plasma frequency is Drude's, unscreened. All electrons are taken to have one mean free path λ, which isn't calculated. Correlations that make electrons heavier are left out."], "structure": {"cell": {"a": 4.399, "c": 8.106}, "sites": [["Sr", "1a", 0, 0, 0], ["Pd", "4i", 0, 0.5, 0.3103], ["Sn", "1b", 0, 0, 0.5], ["As", "2h", 0.5, 0.5, 0.1563]], "relaxed_in": "r²SCAN", "starting_structure": "a calculated one from the Alexandria database"}, "values": {"plasma_frequency_eV": 4.54, "rms_fermi_velocity_1e5_m_per_s": 6.35, "resistivity_times_mean_free_path_1e-16_ohm_m2": 15.4, "lowest_plasma_frequency_eV": 3.74, "highest_plasma_frequency_eV": 4.9, "resistivity_times_mean_free_path_along_best_axis_1e-16_ohm_m2": 13.3, "resistivity_times_mean_free_path_along_worst_axis_1e-16_ohm_m2": 23.1}, "ground_state": {"method": "r²SCAN", "program": "dft", "energy_above_hull_meV_per_atom": 51, "magnetic_order": "none"}, "notes_on_the_results": {"notes": ["The plasma frequency is 4.90 eV in the ab plane and 3.74 along c, with a root mean square of 4.54. On their own k-mesh, these sums have 0.38 states per eV and atom at the Fermi level.", "The resistivity times λ is 13.3 × 10⁻¹⁶ Ω m² in the ab plane and 23.1 along c, with a harmonic mean of 15.4."]}, "run_times": {"this_property": ["r²SCAN single point with band energies, 2 runs (8 atoms, 294 k-points): 13 s (bands at 60 k-points) and 18 s (bands at 135 k-points) on 4 vCPUs (AMD EPYC).", "r²SCAN single point with band energies (8 atoms, 294 k-points, bands at 320 k-points): 12 s on 16 vCPUs (AMD EPYC).", "BoltzTraP2, band interpolation and Boltzmann transport, 2 runs (8 atoms, 5 bands): 6 s (60 irreducible k-points) and 6 s (135 irreducible k-points) on 4 vCPUs (Intel Xeon).", "Together these used 6.1 vCPU-minutes."]}}